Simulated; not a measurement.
{"formula": "Ba2BiTe4", "space_group": "C2/m", "property": "orbital make-up of the electronic states", "method": {"name": "r²SCAN+rVV10, with Löwdin's projections of the states", "program": "our DFT code", "known_error": "In our tests on 61 crystals, our DFT code and VASP agreed within 0.05 eV on a centre and 1 point on a share nine times in ten, but another choice of orbitals often changes a share by 10 to 60% of itself, and typically moves a centre by 0.1 eV, or by 0.3 for an early metal's d and 0.7 for a metal's p."}, "notes": ["Our DFT code projects the states on free atoms' orbitals, made orthogonal by Löwdin's method, and our own script averages over energy, so counts and shares are approximate.", "A shell's centre is the mean energy of the middle 80% of its filled states, over all its element's atoms, and its marks are the means around their 10% and 90% points. Its count includes its share of the bonds, so a formally empty shell has one too.", "Energies are from the Fermi level, and states are counted down to −17 eV. A shell may have gaps between its marks, so its centre is a mean and needn't be a level. Weight in a distant band can pull a mark far out, and the centre too.", "Densities of states are of both spins, and are converged to about 5%, except beside narrow peaks and in dips. Those at the Fermi level are averaged over about 0.1 eV, so beside a steep edge they take in its tail.", "The rest of the states lies in shells that aren't named, such as most elements' outer s, or in no orbital, as between the atoms. Most metals' empty p shells aren't projected on, so their neighbours' counts and shares take in part of that weight.", "The empty d shell of Ba is projected on for the shares, and not for the counts.", "The d shell of Ba is wide enough to take in part of the neighbours' states, so its weight at the Fermi level can be too high.", "These states are calculated without spin–orbit coupling, which would split Ba 5p, Bi 6p and Te 5p."], "values": {"filled_shells": {"Ba 5p": {"electrons_per_atom": 6.0, "centre_eV": -13.23, "lower_mark_eV": -13.5, "upper_mark_eV": -12.7}, "Bi 6s": {"electrons_per_atom": 1.9, "centre_eV": -10.76, "lower_mark_eV": -12.6, "upper_mark_eV": -5.2}, "Bi 6p": {"electrons_per_atom": 2.7, "centre_eV": null, "lower_mark_eV": null, "upper_mark_eV": -1.0}, "Te 5s": {"electrons_per_atom": 1.9, "centre_eV": -10.3, "lower_mark_eV": -12.2, "upper_mark_eV": -8.3}, "Te 5p": {"electrons_per_atom": 4.8, "centre_eV": -1.83, "lower_mark_eV": -4.1, "upper_mark_eV": -0.5}}, "states_at_the_fermi_level_per_eV_per_atom": 0.33, "mean_states_per_eV_per_atom_in_ranges_from_the_fermi_level": {"−1.5 to 0 eV": 0.95, "−0.3 to 0 eV": 0.53, "0 to 0.3 eV": 0.21, "0 to 1.5 eV": 0.12}, "shares_at_the_fermi_level_percent": {"Te 5p": 79, "Bi 6p": 6, "Ba 5d": 5, "Bi 6s": 5, "Te 5s": 2, "the rest": 3}, "states_at_the_fermi_level_per_eV_per_atom_of_its_element": {"Ba 5d": 0.061, "Bi 6s": 0.11, "Bi 6p": 0.13, "Te 5s": 0.011, "Te 5p": 0.45}}, "structure": {"cell": {"a": 12.625, "b": 4.68, "c": 9.631, "beta": 114.25}, "sites": [["Ba", "4i", 0.3363, 0, 0.3393], ["Bi", "2a", 0, 0, 0], ["Te", "4i", 0.0609, 0, 0.3514], ["Te", "4i", 0.3278, 0, 0.967]], "relaxed_in": "r²SCAN+rVV10", "starting_structure": "a calculated one from the Alexandria database"}, "ground_state": {"method": "r²SCAN+rVV10", "program": "our DFT code", "energy_above_hull_meV_per_atom": 97, "magnetic_order": "none"}, "notes_on_the_results": {"notes": ["Part of Bi 6p lies far down, among the s bands, which pull its lower mark down to −9.0 eV, and can pull its centre too, which comes out at −3.46 eV, so neither is given as a value.", "Within 1.5 eV of the Fermi level the density of states, per eV and atom and averaged over about 0.1 eV, is highest (1.52) at −1.20 eV. It stays above half of that from −2.03 to −0.53 eV, which reaches beyond those 1.5 eV. Within 1.5 eV of the Fermi level it is lowest (0.024) at +1.00 eV."]}, "run_times": {"this_property": ["Our DFT code, r²SCAN+rVV10 single point with density of states, 2 runs (7 atoms, 9×9×9 k-mesh, 16×16×16 k-mesh for the density of states): 88 s to 2.5 min each on 16 vCPUs.", "Of these, the runs added for the analysis of the shells (methods run: r²SCAN+rVV10) used 40 vCPU-minutes.", "Of these, the runs added for the analysis of the Fermi level (methods run: r²SCAN+rVV10) used 23 vCPU-minutes.", "A calculation may also rest on runs that weren't added for it."]}}